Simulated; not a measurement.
{"formula": "HfO2", "space_group": "Pnma", "property": "point defect", "of": {"defect": "interstitial Li"}, "method": {"name": "r²SCAN supercell at one k-point, searched from several starting structures in PBEsol, corrected for its size, and set against HSE06's band edges", "program": "VASP 6.6.1, with our DFT code for the band edges and the permittivity, and pydefect 0.10.1 for the correction"}, "notes": ["Charges from +1 to −1 were calculated, in a supercell of 96 atoms whose images lie 10.8 Å apart. There, at one mean-value k-point, away from Γ, VASP relaxed eight defect structures with PBEsol, and then, with r²SCAN, the best at each charge that the defect held. A relaxation stops, often at its first step in the second functional, once it is predicted to gain under 4 meV more in the first or 8 meV in the second, and that gain is counted. One that runs out of steps may have up to 50 meV left. The size correction (after Kumagai and Oba) uses a static permittivity of 25 to 27 by axis.", "Only its likeliest places were calculated, so a lower one may have been missed. Only the nearest neighbours are listed, so longer bonds may be left out. HSE06 often makes so wide a gap too narrow, by a few tenths of an eV or, in the widest, by over 2 eV, so levels may lie further from one edge or both than is given, and one just inside the true gap may be missed. The edges' error also passes into the formation energies of charged states, and of those with a shallow or localised carrier.", "The remaining notes are on the crystal's structure and ground state.", "The gap in r²SCAN is typically 20 to 30% too narrow, by our tests."], "values": {"host_band_gap_eV": 4.98, "stable_charges": [1, 0], "transition_levels": [{"charges": "+1/0", "above_valence_band_eV": 4.96, "below_conduction_band_eV": 0.02, "kind": "shallow donor"}], "formation_energy_with_fermi_level_at_valence_band_top_eV": {"+1": -0.66, "0": 4.3}, "formation_energy_with_fermi_level_in_mid_gap_eV": 1.83, "growth_for_these_energies": {"favours_the_defect": "most", "chemical_potentials_from_elements_at_0_K_eV": {"Li": -0.76}, "in_equilibrium_with": ["solid Hf₃O (structure by analogy)", "solid Li₂HfO₃ from the Materials Project"]}}, "structure": {"cell": {"a": 5.541, "b": 3.317, "c": 6.468}, "sites": [["Hf", "4c", 0.2479, 0.25, 0.109], ["O", "4c", 0.3602, 0.25, 0.4244], ["O", "4c", 0.4775, 0.25, 0.8404]], "relaxed_in": "r²SCAN", "starting_structure": "a calculated one from the Materials Project"}, "ground_state": {"method": "r²SCAN", "program": "our DFT code", "energy_above_hull_meV_per_atom": 116, "magnetic_order": "none"}, "notes_on_the_results": {"notes": ["Aligned by the mean electrostatic potential, HSE06's valence-band top lies 0.70 eV below r²SCAN's, and its conduction-band bottom 0.35 eV above r²SCAN's, whose gap is 3.93 eV with the supercell's settings. These values leave out spin–orbit coupling, which narrows the ground state's gap by 0.05 eV. Unless it is said below, a deep level stays put while those edges move, so its depth changes by that edge's shift.", "The level (+1/0) is shallow: no deeper state of its electron was found by a search that began in PBEsol, and a hydrogen-like model with a calculated band mass of 0.91 free-electron masses binds it by roughly 0.018 eV.", "At a charge of +1, it has 4 O at 1.61 to 1.89 Å.", "From its element at 0 K, whatever else that would form, it costs 0.76 eV less.", "O₂ is taken as no richer than at 1000 K and 1 bar, and all else is at 0 K. With the Fermi level less than 0.66 eV above the valence-band top its energy is below zero, so it would form until it had pushed the Fermi level back.", "The remaining notes are on the crystal's structure and ground state.", "The crystal lies 116 meV per atom above another structure of this formula, a measured one (COD 1528988) in space group P2_1/c."], "on_the_method": {"known_error": "This sort of defect wasn't checked systematically, but donors' levels deeper than 0.1 eV were 0.4 eV from measured ones on average, and anion vacancies' 0.6 eV; formation energies were 0.5 eV off for Schottky and Frenkel pairs, nearly all in halides, and a like calculation of neutral oxygen vacancies was 0.8 eV off."}}, "run_times": {"this_property": ["Our DFT code, r²SCAN single point (12 atoms, 72 k-points): 4 s on 4 vCPUs (Intel Xeon 6975P-C).", "Our DFT code, HSE06 single point (12 atoms, 54 k-points): 21 s on 16 vCPUs (AMD EPYC).", "Our DFT code, r²SCAN single point with band energies (12 atoms, 250 k-points, bands at 4 k-points): 8 s on 4 vCPUs (AMD EPYC 9R45).", "Our DFT code, r²SCAN DFPT Γ-point phonons, permittivity and Born charges with their ground state (12 atoms, 72 k-points, further k-points of its own for the field's response): 21 s on 16 vCPUs (AMD EPYC).", "pydefect, finite-size charge corrections, 9 runs: 2 to 3 s each on 4 vCPUs, summing to 22 s.", "Its runs, timed or not, include those on the perfect crystal, and any on an element, but not those behind its hull of competing phases."]}}